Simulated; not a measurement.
{"formula": "CuAu2InTe4", "space_group": "I-42m", "property": "orbital make-up of the electronic states", "method": {"name": "r²SCAN+rVV10, with Löwdin's projections of the states", "program": "our DFT code", "known_error": "In our tests on 61 crystals, our DFT code and VASP agreed within 0.05 eV on a centre and 1 point on a share nine times in ten, but another choice of orbitals often changes a share by 10 to 60% of itself, and typically moves a centre by 0.1 eV, or by 0.3 for an early metal's d and 0.7 for a metal's p."}, "notes": ["Our DFT code projects the states on free atoms' orbitals, made orthogonal by Löwdin's method, and our own script averages over energy, so counts and shares are approximate.", "A shell's centre is the mean energy of the middle 80% of its filled states, over all its element's atoms, and its marks are the means around their 10% and 90% points. Its count includes its share of the bonds, so a formally empty shell has one too.", "Energies are from the Fermi level, and states are counted down to −12 eV, or −17 for In 5s, In 5p, Te 5s and Te 5p. A shell may have gaps between its marks, so its centre is a mean and needn't be a level. Weight in a distant band can pull a mark far out, and the centre too.", "Densities of states are of both spins, and are converged to about 5%, except beside narrow peaks and in dips. Those at the Fermi level are averaged over about 0.1 eV, so beside a steep edge they take in its tail.", "The rest of the states lies in shells that aren't named, such as most elements' outer s, or in no orbital, as between the atoms. Most metals' empty p shells aren't projected on, so their neighbours' counts and shares take in part of that weight.", "These states are calculated without spin–orbit coupling, which would split Au 5d, In 5p and Te 5p."], "values": {"filled_shells": {"Cu 3d": {"electrons_per_atom": 9.7, "centre_eV": -2.65, "lower_mark_eV": -3.7, "upper_mark_eV": -1.4}, "Au 5d": {"electrons_per_atom": 9.7, "centre_eV": -4.18, "lower_mark_eV": -5.2, "upper_mark_eV": -2.0}, "In 5s": {"electrons_per_atom": 1.2, "centre_eV": -6.09, "lower_mark_eV": -11.3, "upper_mark_eV": -2.5}, "In 5p": {"electrons_per_atom": 1.8, "centre_eV": null, "lower_mark_eV": null, "upper_mark_eV": -1.2}, "Te 5s": {"electrons_per_atom": 1.8, "centre_eV": -11.58, "lower_mark_eV": -12.2, "upper_mark_eV": -7.0}, "Te 5p": {"electrons_per_atom": 4.4, "centre_eV": -3.09, "lower_mark_eV": -5.5, "upper_mark_eV": -0.6}}, "states_at_the_fermi_level_per_eV_per_atom": 0.56, "mean_states_per_eV_per_atom_in_ranges_from_the_fermi_level": {"−1.5 to 0 eV": 0.68, "−0.3 to 0 eV": 0.52, "0 to 0.3 eV": 0.49, "0 to 1.5 eV": 0.17}, "shares_at_the_fermi_level_percent": {"Te 5p": 68, "Au 5d": 17, "Cu 3d": 7, "In 5p": 2, "Te 5s": 1, "the rest": 5}, "states_at_the_fermi_level_per_eV_per_atom_of_its_element": {"Cu 3d": 0.3, "Au 5d": 0.38, "In 5s": 0.019, "In 5p": 0.078, "Te 5s": 0.011, "Te 5p": 0.76}}, "structure": {"cell": {"a": 6.075, "c": 12.792}, "sites": [["Cu", "2a", 0, 0, 0], ["Au", "4d", 0, 0.5, 0.25], ["In", "2b", 0, 0, 0.5], ["Te", "8i", 0.23, 0.23, 0.1236]], "relaxed_in": "r²SCAN+rVV10", "starting_structure": "a calculated one from the Alexandria database"}, "ground_state": {"method": "r²SCAN+rVV10", "program": "our DFT code", "energy_above_hull_meV_per_atom": 83, "magnetic_order": "none"}, "notes_on_the_results": {"notes": ["Part of In 5p lies far down, among the s bands, which pull its lower mark down to −11.7 eV, and can pull its centre too, which comes out at −4.70 eV, so neither is given as a value.", "Within 1.5 eV of the Fermi level the density of states, per eV and atom and averaged over about 0.1 eV, is highest (0.91) at the lower end of that range. Unaveraged, it is under 0.002, as in a gap or a very light band, from about +1.03 to +1.38 eV."]}, "run_times": {"this_property": ["Our DFT code, r²SCAN+rVV10 single point with density of states (8 atoms, 7×7×7 k-mesh, 12×12×12 k-mesh for the density of states): 35 s on 16 vCPUs (AMD EPYC)."]}}